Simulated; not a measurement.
{"formula": "NaYTiO4", "space_group": "Pbcm", "property": "surface energy and band edges", "of": {"face": "(0 1 1)", "termination": "2 O, with Na2Y2Ti2O4 at 0.22 Å beneath it as cut"}, "method": {"name": "r²SCAN on a slab, with HSE06 for the band edges that are marked so", "program": "dft", "known_error": "In our tests on ten faces, ionisation energies were on average 0.4 eV off in HSE06 and 0.8 in r²SCAN, and up to 1.1 and 1.7 too low (MgO), and seven faces' affinities 0.3 and 0.4 eV off on average, and up to 0.9 and 1.2; the surface energy is untested."}, "notes": ["The band edges are the crystal's own, and leave out the face's states in the gap.", "The slab is bare and stoichiometric. A learned potential (PET-OMat) chose its cut and starting positions, from which r²SCAN relaxed it, with its middle held. A reconstruction may have been missed.", "The remaining notes are on the crystal's structure and ground state.", "The gap in r²SCAN is typically 20 to 30% too narrow, by our tests."], "structure": {"cell": {"a": 12.363, "b": 5.375, "c": 5.243}, "sites": [["Na", "4d", 0.0865, 0.0033, 0.25], ["Y", "4d", 0.3937, 0.0248, 0.25], ["Ti", "4d", 0.2366, 0.5089, 0.25], ["O", "4c", 0.2566, 0.25, 0], ["O", "4c", 0.7113, 0.25, 0], ["O", "4d", 0.0969, 0.5482, 0.25], ["O", "4d", 0.4355, 0.4305, 0.25]], "relaxed_in": "r²SCAN", "starting_structure": "a calculated one from the Materials Project", "slab": {"atoms": 140, "thickness_A": 18.8, "surface_cell": {"a": 7.51, "b": 12.36, "gamma": 90.0}}}, "values": {"surface_energy_J_per_m2": 1.08, "ionisation_energy_eV": 5.31, "electron_affinity_eV": 2.34, "ionisation_energy_hse06_eV": 5.95, "electron_affinity_hse06_eV": 1.8, "gap_at_face_eV": 2.83, "filled_surface_states_above_valence_top_eV": 0.14, "tensile_surface_stress_averaged_over_directions_N_per_m": 0.9, "outer_atoms_move_out_from_slab_middle_A": {"O": {"least": -0.54, "greatest": -0.22}}}, "ground_state": {"method": "r²SCAN", "program": "dft", "energy_above_hull_meV_per_atom": 21, "magnetic_order": "none"}, "notes_on_the_results": {"notes": ["The cut breaks 10.8 Na–O (2.45 to 2.93 Å), 10.8 Y–O (2.24 to 2.68 Å) and 4.3 Ti–O (1.93 to 1.95 Å) bonds per nm², for the two new faces together."]}, "run_times": {"this_property": ["The learned potential PET-OMat, first guess at the structure, which DFT may not use (28 atoms): 15 s on 4 vCPUs (AMD EPYC).", "The learned potential PET-OMat, screening and relaxations of candidate slabs, 4 runs: from 2.2 min (at most 128 atoms, 1 face) to 9.2 min (at most 128 atoms, 13 faces) on 16 vCPUs (AMD EPYC), summing to 18 min.", "r²SCAN relaxation in a fixed cell, 8 runs (cell with vacuum): from 13 s (28 atoms, 12 k-points, 5 steps) to 6.5 min (168 atoms, 6 k-points, 8 steps) on 16 vCPUs, summing to 14 min.", "r²SCAN single point, 5 runs (28 atoms): from 20 s (32 k-points) to 52 s (16 k-points, cell with vacuum) on 4 vCPUs (Intel Xeon), summing to 2.7 min.", "r²SCAN single point, 10 runs (cell with vacuum): from 21 s (56 atoms, 16 k-points) to 3.6 min (168 atoms, 6 k-points) on 16 vCPUs, summing to 11 min.", "r²SCAN single point with band energies, 4 runs (cell with vacuum): from 23 s (56 atoms, 16 k-points, bands at 28 k-points) to 8.5 min (168 atoms, 6 k-points, bands at 17 k-points) on 16 vCPUs, summing to 18 min.", "r²SCAN single point with band energies, 2 runs (28 atoms, bands at 1 k-point): 16 s (18 k-points) and 38 s (36 k-points) on 4 vCPUs (Intel Xeon).", "HSE06 single point, 5 runs: from 33 s (28 atoms, 36 k-points) to 2.4 min (84 atoms, 2 k-points, cell with vacuum) on 16 vCPUs, summing to 7.4 min.", "Together these used 19 vCPU-hours.", "These runs were for 4 cuts of its faces together."]}}